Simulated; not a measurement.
{"property": "XPS core-level shifts at a defect", "host": "bulk 2H-MoS₂", "formula": "MoS2", "space_group": "P6_3/mmc", "defect": "C on a site of S next to P on a site of S", "symbol": "C_S–P_S(-1)", "charge": -1, "series": ["Core-level shifts of C in bulk 2H-MoS₂", "Core-level shifts of P in bulk 2H-MoS₂", "Core-level shifts of the host's atoms around a guest on a site of S next to P on a site of S in bulk 2H-MoS₂"], "method": "Every value is calculated by DFT, and not measured, in the plane-wave PAW program VASP 6.6.1. The cell has 120 sites, on the measured lattice (Physical Review B 65, 0921051, 2002), with one mean-value k-point, a cutoff of 410 eV and the PAW files C, Mo_sv, P_GW and S_GW. The start is the lowest state of this charge in an earlier search of many sites, shapes and spins, in r²SCAN and HSE06. Its relaxation is in the meta-GGA r²SCAN, as a closed shell. That state's bonds, charges and core levels are used to choose at most three atoms, within 5.5 Å of the defect. On that structure, r²SCAN, the screened hybrid HSE06 and the GGA PBEsol give each one's binding energy as the difference of two total energies (ΔSCF), without and with a whole core hole. Its electron leaves the cell, the valence electrons relax, and the atoms and the other core electrons are held. The hole has no spin, and there is no spin–orbit coupling. Such an energy holds a constant of the PAW file, so only its shift is given, from a reference in the same supercell. Our own code aligns each cell with the perfect one by its far atoms' core levels, and takes out the potential of a charged defect's images, as Kumagai and Oba's point charges (Phys. Rev. B 89, 195205) in the crystal's calculated static permittivity. Bader charges are from critic2, with the smooth valence density summed in the whole density's basins, so they can differ from all-electron ones. The warm-ups start from neutral atoms' density, which in a charged cell draws a harmless warning from VASP's mixer (BRMIX).", "definitions": "A positive shift is to a higher binding energy. It's that between two peaks of one sample, with one Fermi level, in the limit of few defects. A defect that moves the Fermi level also moves all the peaks together, which isn't counted. A charged defect's own potential is counted, with no screening by free carriers or by a nearby defect of the other sign. The initial-state part is from the Kohn–Sham core level in the ground state, and the screening part is the rest, which is negative where the electrons screen the hole better than at the reference. The final state is the one that an SCF with a closed shell reached, and there are no satellites, widths or intensities. Few atoms lie beside a dilute defect, so a shift doesn't show that its peak could be seen. A small v is a vacancy.", "lab_check": "This method missed its lab check, whose mark was a mean miss of 25%. On 36 shifts of a host's atom with one or two known bonds changed, r²SCAN's mean miss was 0.63 eV, or 56% of the measured shifts' mean size (59% in HSE06 and 52% in PBEsol). Of the 34 that were measured at 0.3 eV or more, it gave 33 the right sign and 1 almost no shift, but it gave the smaller shift of Si–H in silicon the wrong sign. All are lines of O, C, Si, Ge or As, so no metal's line was checked, and none was measured at a lone defect in a bulk crystal. They are of the same bond at a surface, at an interface or in a film, where its strain, screening and charge differ. Our shift was too large in 13 of the 14 where our defect was charged (mostly O–H), and too small in 15 of the 22 where it was neutral. On 6 shifts between two forms of a guest, mostly in heavily doped or implanted samples, r²SCAN's mean miss was 2.55 eV (89%), with every sign right. Most of that miss is from two shifts in SiO₂ between forms of opposite charge, which it made about 2.5 times too large.", "known_error": "In our tests in r²SCAN, a cell about twice as large moved 35 shifts at 16 charged defects by a mean 0.02 eV (1.5% of their mean size) and at most 0.08, and 12 shifts at 6 neutral ones by a mean 0.04 eV (6%) and at most 0.15, at a deep defect in silicon. A cutoff of 600 eV with harder PAW files for the light elements moved 20 shifts by a mean 0.01 eV (0.7%). Like atoms' core levels in the perfect cells differ by up to 0.04 eV, and mostly by under 0.01, so a shift of under 0.1 eV means little. Searching 61 defects again, with three times the random moves, found a lower state at 7 of their 183 stable charges (4%).", "notes": ["In our tests on a few gas molecules, the frozen core of this PAW file for P made P 2p shifts about 8% larger than all-electron ΔSCF's in PySCF.", "In our test on one pair of gas molecules, the frozen core of this PAW file for Mo made the Mo 3d shift 7% larger than all-electron ΔSCF's in PySCF."], "lines": [{"line": "C 1s", "atom": "C1", "which": "the defect's own C", "neighbours_in_r²SCAN": "3 Mo at 2.01 Å and 1 P at 2.10 Å", "Bader_charge_in_r²SCAN_e": -0.98, "against": "the line of C_S(-2) in the same crystal", "shift_eV": {"r²SCAN": 1.82, "HSE06": 1.91, "PBEsol": 1.66}, "agreement_between_methods": "The three methods agree on the sign. They span 0.25 eV, or 14% of their mean size.", "parts_in_r²SCAN_eV": {"initial_state": 1.45, "screening": 0.37}, "alignment_and_images_included_in_r²SCAN_eV": 0.24, "reference_sites_in_r²SCAN": [{"neighbours": "3 Mo at 2.02 to 2.03 Å", "Bader_charge_e": -0.96}]}, {"line": "P 2p", "atom": "P2", "which": "the defect's own P", "neighbours_in_r²SCAN": "1 C at 2.10 Å and 3 Mo at 2.43 Å", "Bader_charge_in_r²SCAN_e": -0.18, "against": "the line of P_S(-1) in the same crystal", "shift_eV": {"r²SCAN": 0.75, "HSE06": 0.74, "PBEsol": 0.7}, "agreement_between_methods": "The three methods agree on the sign. They span 0.05 eV, or 7% of their mean size.", "parts_in_r²SCAN_eV": {"initial_state": 0.64, "screening": 0.11}, "alignment_and_images_included_in_r²SCAN_eV": -0.06, "reference_sites_in_r²SCAN": [{"neighbours": "3 Mo at 2.44 Å", "Bader_charge_e": -0.43}]}, {"line": "Mo 3d", "atom": "Mo3", "which": "the Mo whose bonds the defect changes most, or one of several such, which is on or near a site of its own, 2.0 Å from the nearest part of the defect", "neighbours_in_r²SCAN": "1 C at 2.01 Å, 4 S at 2.38 to 2.39 Å and 1 P at 2.43 Å", "Bader_charge_in_r²SCAN_e": 1.26, "against": "the line of Mo in the perfect crystal", "shift_eV": {"r²SCAN": -0.83, "HSE06": -0.86, "PBEsol": -0.81}, "agreement_between_methods": "The three methods agree on the sign. They span 0.05 eV, or 6% of their mean size.", "parts_in_r²SCAN_eV": {"initial_state": -0.86, "screening": 0.03}, "alignment_and_images_included_in_r²SCAN_eV": -0.32, "reference_sites_in_r²SCAN": [{"neighbours": "6 S at 2.40 Å", "Bader_charge_e": 1.26}]}], "structure_in_r²SCAN": {"shape": "One C lies between the sites, with 3 Mo at 2.01 Å and 1 P at 2.10 Å. One P lies on a 3-fold site of S, with 1 C at 2.10 Å and 3 Mo at 2.43 Å. A 3-fold site of S is empty, 1.00 Å from the C and 3.10 Å from the P. Those two atoms are 2.10 Å apart.", "largest_force_eV_per_Å": 0.02, "triplet_above_the_closed_shell_at_this_structure_and_k_point_eV": 1.2, "nearest_and_most_shifted_atoms": {"columns": "atom, x, y and z (Å from the defect's middle), Bader charge (e), and initial-state shift (eV; C 1s, Mo 3d, P 2p and S 2p) from its own site in the perfect crystal, or for one of the defect's own atoms from its reference", "rows": ["C1 0.000 0.000 0.365 -0.98 +1.45", "P2 0.000 0.002 -1.732 -0.18 +0.64", "Mo3 1.660 0.961 -0.242 +1.26 -0.86", "Mo4 -0.001 -1.918 -0.244 +1.27 -0.85", "Mo5 -1.661 0.960 -0.243 +1.26 -0.86", "S6 3.143 0.000 1.368 -0.66 -0.48", "S7 1.572 -2.723 1.367 -0.66 -0.47", "S8 -3.144 -0.001 1.368 -0.66 -0.48", "S9 -1.573 -2.725 1.366 -0.66 -0.47", "S10 1.572 2.727 1.368 -0.66 -0.48", "S11 -1.573 2.726 1.369 -0.66 -0.48", "S12 3.213 0.005 -1.770 -0.66 -0.44", "S13 -3.213 0.005 -1.770 -0.66 -0.44", "S14 1.604 -2.786 -1.772 -0.66 -0.44", "S15 -1.612 2.785 -1.769 -0.66 -0.45", "S16 -1.605 -2.786 -1.772 -0.66 -0.44"]}, "references": {"C_S(-2)": "One C lies 0.51 Å from a 3-fold site of S, with 3 Mo at 2.02 to 2.03 Å.", "P_S(-1)": "One P lies on a 3-fold site of S, with 3 Mo at 2.44 Å."}, "primitive_cell_Å": ["3.1690 0.0000 0.0000", "-1.5845 2.7444 0.0000", "0.0000 0.0000 12.3240"], "supercell_matrix": [[4, 0, 0], [0, -1, -1], [3, 5, 0]], "nearest_image_Å": 12.7}, "run_times": ["r²SCAN relaxation in VASP, with core levels and a triplet's single point, 3 runs (120 atoms): 680 to 839 s each on 16 vCPUs (AMD EPYC, Intel Xeon).", "r²SCAN relaxation of the perfect cell in VASP, with core levels (120 atoms): 295 s on 16 vCPUs (AMD EPYC).", "r²SCAN single point in VASP, and its Bader charges in critic2, 4 runs (120 atoms): 229 to 639 s each on 16 vCPUs (AMD EPYC, Intel Xeon).", "r²SCAN single points without a core hole and with each, in VASP, from a semilocal warm-up, 5 runs (120 atoms): 483 to 1,211 s each on 16 vCPUs (AMD EPYC, Intel Xeon).", "HSE06 single point without a core hole, in VASP, from a semilocal warm-up, 4 runs (120 atoms): 1,136 to 1,871 s each on 16 vCPUs (AMD EPYC).", "HSE06 single point with a core hole, in VASP, from a semilocal warm-up, 7 runs (120 atoms): 1,240 to 1,817 s each on 16 vCPUs (AMD EPYC, Intel Xeon).", "PBEsol single points without a core hole and with each, in VASP, from a semilocal warm-up, 5 runs (120 atoms): 191 to 611 s each on 16 vCPUs (AMD EPYC, Intel Xeon).", "PBEsol single point without a core hole, in VASP, from a semilocal warm-up (120 atoms): 118 s on 16 vCPUs (AMD EPYC)."]}